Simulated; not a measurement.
{"subject": "InN with Se on 6.25% of the N sites (2.0×10²¹ cm⁻³)", "series": ["Dopants on 6.25% of the N sites of InN (2.0×10²¹ cm⁻³)", "Se on N in InN"], "host": {"name": "InN", "space_group": "P6_3mc", "conventional_vectors_ang": {"a": [1.774, 3.072, 0.0], "b": [1.774, -3.072, 0.0], "c": [0.0, 0.0, -5.722]}, "about": "Its lattice was relaxed beforehand in our DFT code, with r²SCAN.", "conduction_edge_at": "Γ", "valence_edge_at": "Γ"}, "cell": {"about": "One neutral dopant in a periodic cell with the undoped lattice, so the dopants form an ordered array, all of them substitutional, with no pairs, clusters or compensating defects. It doesn't show whether so much can be dissolved, or how much of it would be active in a real sample. In particular, one neutral dopant can't form a negative DX centre by taking another's electron.", "formula": "In16N15Se", "nearest_dopants_apart_ang": 7.1, "vectors_ang": [[3.547, -6.144, 0.0], [-3.547, -6.144, 0.0], [0.0, 0.0, -11.444]]}, "structure": {"method": "r²SCAN in VASP 6.6.1 (our patched build), on a k-mesh of 4×4×4, shifted off Γ, with our own optimiser. PBEsol first relaxed 6 starts with no symmetry in a cell of 72 atoms: the dopant on its site, with its neighbours moved out or in, with a bond broken in either of two ways, and shaken. r²SCAN then relaxed the lowest few there, each with the symmetry that it nearly had, and the best once more with no symmetry and a bond stretched. The lowest, and up to three others that might be lower at this concentration, were then relaxed in this cell. A form with less symmetry is taken only if it's lower by about 0.03 eV. In r²SCAN, a dopant whose valence differs from the replaced atom's began with a moment, and unless one is given lost it, or was lower without it. A hybrid's own relaxation, which wasn't run, might trap a carrier that this leaves free.", "site": "N site, beside 4 In", "point_group": "3m", "keeps_the_site's_symmetry": true, "dopant's_move_ang": 0.17, "bonds_ang": ["In 2.499", "In 2.499", "In 2.499", "In 2.567"], "the_replaced_atom's_bonds_ang": ["In 2.161", "In 2.161", "In 2.161", "In 2.171"], "atoms_near_the_dopant_ang": ["Se 0.000 0.000 0.000", "In -1.976 -1.141 1.019", "In 1.976 -1.141 1.019", "In 0.000 2.282 1.019", "In 0.000 0.000 -2.567", "N 0.000 2.110 -2.780", "N -1.827 -1.055 -2.780", "N 1.827 -1.055 -2.780"]}, "lattice_strain": {"method": "r²SCAN in VASP 6.6.1 (our patched build): the doped cell's stress, less the undoped cell's and corrected for the plane waves' cutoff and the forces left on its atoms, over the host's stiffness. This is the strain that would free the cell, to first order, averaged over the dopant's orientations. It includes the free carriers' own effect. The bands below are at the undoped lattice, and the gap's further change is the undoped host's under this strain, in r²SCAN.", "known_error": "Against measured lattices, for 17 dopants in Si, Ge, diamond, GaAs, GaSb and two oxides, the median error in the strain over the dopants' density was 0.25 Å³, or 9%, with every sign right, which passed our check. In those oxides, Nb's in SrTiO₃ was 1% too large, and Sn's in In₂O₃ 37% too small. It has no layered host.", "mean_linear_strain_percent": 1.515, "by_axis_percent": {"across c": 1.306, "along c": 1.933}, "linear_strain_over_the_dopants'_density_ang3": 7.56}, "bands": {"method": "Each method is a self-consistent run in VASP 6.6.1 (our patched build) on the structure above, with a Gaussian smearing of 0.08 eV and no spin–orbit coupling. Our own script unfolds its orbitals by projecting them on the host's Bloch states. A doped cell's band edge is where most of the weight of the host's edge state has gone, so the dopant's own states may lie in the gap beyond it. Where the dopant splits degenerate states, an edge or valley is the mean of those that fold onto one k-point of the cell. Changes are from the same cell with no dopant, and an edge's own shift is against the mean potential at the cores of the host's atoms beyond the dopant's neighbours. A share on an atom is that of the weight within all the atoms' spheres. Carriers count as free where over half of their orbital (or 35%, if that gives a whole number of them) lies on the host's few states nearest the edge, or nearly all on its nearest dozen, and the edge itself holds some. Two filled orbitals that share one such state evenly count as one. The plane waves reach 430 eV, with the PAW files In_d_GW, N_GW and Se_GW. The undoped host's Fermi surface for that many carriers comes from fine k-meshes of its primitive cell, in the same method, at 0 K, and gives the rigid bands' values. The unfolded band's shift and slope at one pair of k-points then give the values with the dopant, and those with the same carriers in a uniform background in its place. Those points lie away from the array's Bragg planes, on HSE06's surface for the nearest of 0.5, 1, 2 or 3 carriers in the cell. An ordered array also slows an orbital just by mixing in the host's states that it folds nearby, as a random alloy wouldn't. So the slope is divided by that which the same mixture of up to 14 of the nearest would have in the rigid bands. The Fermi level and the edges keep the array's repulsion between those states, except among nearly level ones, whose mean is taken. The optical mass is ne²/ε₀ωp², with ωp unscreened, so a measured plasma edge lies lower by about √ε∞. It has no enhancement by phonons. None of these functionals has the carriers' dynamical screening, which narrows a real doped crystal's gap, and only the hybrid has part of their exchange. The absorption edge is the lowest vertical transition that the carriers don't block, whether or not it's allowed, with no excitons or band tails. The band that holds no carriers is taken to shift as its edge does. The array folds host states near the conduction edge onto each other, and the dopant's self-consistent potential mixes them. The scattering potential is the root-mean-square matrix element between those that first become nearly level, about 1.44 eV from the edge and 0.55 Å⁻¹ apart, times the cell's volume. Where a second band is nearly level at the same wavevector, the mean includes the element with it too, which may be zero by symmetry. In the Born approximation the rate of scattering between them goes as its square. It isn't a mobility, and says nothing of scattering between other states. It's left out where the dopant mixes them strongly with further levels.", "known_error": "The masses missed our check against measured plasma energies: for 10 pairs of host and dopant, HSE06's median error was 32%, and the meta-GGAs' 19 to 34%. In HSE06, Mo in In₂O₃ got no mass, and counts as a miss. P in Ge was within 1%, Sn in In₂O₃ about 10% too light, C in GaAs 45% too heavy, and Nb in SrTiO₃ 65% too light. Two labs' masses for Al in ZnO themselves differ by a factor of 1.8. The rise of the absorption edge, or of the Fermi level over the valence edge, missed our check: for 10 donors in oxides and GaN, HSE06's was always above the measured one, by a median of 0.24 eV, or 82%, and the meta-GGAs' by 0.23 to 0.29 eV. It had the right order in 39 of the 41 pairs of one lab's samples that differ by over 0.05 eV. The gap's narrowing by carriers missed our check: for Si in β-Ga₂O₃ and Zn in GaAs, HSE06 gave only about 12% of that inferred from measurements, and the meta-GGAs about 5%. In our tests on F in ZnO and Al in Si, a cutoff of 620 eV with finer grids moved the meta-GGAs' change of gap, Fermi level and mass by at most 1%. For Al in 54 atoms of Si, a finer k-mesh moved HSE06's by 3%, 1% and under 1%. The array's shape matters. For 147 dopants in two shapes of cell, scaled to one concentration, r²SCAN's change of gap differed by a median of 0.012 eV (28% of it), and for one in ten by over 0.04 eV, or more than its own size. Between two shapes of cell, for 120 donors and acceptors in r²SCAN, the dopant's effect on the Fermi level differed by a median of 0.006 eV (2% of its depth), and for one in ten by over 0.04 eV (9%). Its effect on the mass differed by under 4% of the mass for nine in ten.", "HSE06, a screened hybrid": {"k_mesh": "3×3×3, through Γ", "spin": "It was run without spin.", "outcome": "Each dopant gives 1 free electron to the host's conduction band, or 2.0×10²¹ cm⁻³.", "undoped_gap_eV": 0.668, "gap_change_eV": -0.128, "conduction_edge": {"shift_eV": -0.2, "weight_kept_percent": 94, "on_the_dopant_percent": 1.5}, "valence_edge": {"shift_eV": -0.072, "weight_kept_percent": 94, "on_the_dopant_percent": 4.2}, "free_electrons": {"with_the_dopant": {"fermi_level_above_the_conduction_edge_eV": 2.104, "fermi_level_above_the_valence_edge_eV": 2.644, "absorption_edge's_rise_eV": 2.259, "optical_mass_in_electron_masses": 0.517, "unscreened_plasma_energy_eV": 2.31}, "undoped_in_a_uniform_background": {"gap_change_eV": -0.182, "fermi_level_above_the_conduction_edge_eV": 2.175, "absorption_edge's_rise_eV": 2.277, "optical_mass_in_electron_masses": 0.513, "unscreened_plasma_energy_eV": 2.32}, "undoped_with_rigid_bands": {"fermi_level_above_the_conduction_edge_eV": 2.099, "absorption_edge's_rise_eV": 2.382, "optical_mass_in_electron_masses": 0.522, "optical_mass_by_axis": {"across c": 0.536, "along c": 0.496}, "unscreened_plasma_energy_eV": 2.3, "states_at_the_fermi_level_per_eV_cm3": 2.7e+21}}, "band_at_the_fermi_surface": {"slope_over_the_undoped_band's": 1.01, "with_only_the_seven_nearest_put_down_to_the_array": 0.99, "with_the_array's_own_slowing": 0.96, "weight_kept_percent": 89, "on_the_dopant_percent": 1.6, "mostly_in_its_shell": "p", "on_the_replaced_atom_when_undoped_percent": 3.8}, "scattering_potential_for_electrons_eV_ang3": 50.0}, "r²SCAN, a meta-GGA": {"k_mesh": "6×6×6, shifted off Γ", "spin": "It was run without spin.", "outcome": "Each dopant gives 1 free electron to the host's conduction band, or 2.0×10²¹ cm⁻³.", "undoped_gap_eV": 0.069, "conduction_edge": {"note": "It isn't well defined, since this method nearly closes the host's gap, so that it mixes with a valence state of the same symmetry."}, "valence_edge": {"shift_eV": -0.06, "weight_kept_percent": 94, "on_the_dopant_percent": 3.4}, "free_electrons": {"with_the_dopant": {"fermi_level_above_the_valence_edge_eV": 2.09, "absorption_edge's_rise_eV": 2.287, "optical_mass_in_electron_masses": 0.58, "unscreened_plasma_energy_eV": 2.18}, "undoped_in_a_uniform_background": {"fermi_level_above_the_conduction_edge_eV": 2.067, "absorption_edge's_rise_eV": 2.298, "optical_mass_in_electron_masses": 0.577, "unscreened_plasma_energy_eV": 2.19}, "undoped_with_rigid_bands": {"fermi_level_above_the_conduction_edge_eV": 2.065, "absorption_edge's_rise_eV": 2.33, "optical_mass_in_electron_masses": 0.575, "optical_mass_by_axis": {"across c": 0.59, "along c": 0.549}, "unscreened_plasma_energy_eV": 2.19, "states_at_the_fermi_level_per_eV_cm3": 3e+21}, "rigid_bands'_change_with_spin_orbit_coupling": {"fermi_level's_depth_eV": -0.002, "optical_mass_percent": 0}}, "band_at_the_fermi_surface": {"slope_over_the_undoped_band's": 0.99, "with_only_the_seven_nearest_put_down_to_the_array": 0.98, "with_the_array's_own_slowing": 0.95, "weight_kept_percent": 89, "on_the_dopant_percent": 1.5, "mostly_in_its_shell": "p", "on_the_replaced_atom_when_undoped_percent": 3.7}}, "TASK, a meta-GGA made for band gaps": {"k_mesh": "6×6×6, shifted off Γ", "spin": "It was run without spin.", "outcome": "Each dopant gives 1 free electron to the host's conduction band, or 2.0×10²¹ cm⁻³.", "undoped_gap_eV": 0.585, "gap_change_eV": -0.053, "conduction_edge": {"shift_eV": -0.113, "weight_kept_percent": 93, "on_the_dopant_percent": 1.4}, "valence_edge": {"shift_eV": -0.061, "weight_kept_percent": 93, "on_the_dopant_percent": 3.0}, "free_electrons": {"with_the_dopant": {"fermi_level_above_the_conduction_edge_eV": 2.013, "fermi_level_above_the_valence_edge_eV": 2.546, "absorption_edge's_rise_eV": 2.232, "optical_mass_in_electron_masses": 0.532, "unscreened_plasma_energy_eV": 2.28}, "undoped_in_a_uniform_background": {"gap_change_eV": -0.103, "fermi_level_above_the_conduction_edge_eV": 2.095, "absorption_edge's_rise_eV": 2.263, "optical_mass_in_electron_masses": 0.525, "unscreened_plasma_energy_eV": 2.29}, "undoped_with_rigid_bands": {"fermi_level_above_the_conduction_edge_eV": 2.061, "absorption_edge's_rise_eV": 2.332, "optical_mass_in_electron_masses": 0.524, "optical_mass_by_axis": {"across c": 0.539, "along c": 0.498}, "unscreened_plasma_energy_eV": 2.3, "states_at_the_fermi_level_per_eV_cm3": 2.7e+21}}, "band_at_the_fermi_surface": {"slope_over_the_undoped_band's": 0.99, "with_only_the_seven_nearest_put_down_to_the_array": 0.97, "with_the_array's_own_slowing": 0.93, "weight_kept_percent": 87, "on_the_dopant_percent": 1.5, "mostly_in_its_shell": "p", "on_the_replaced_atom_when_undoped_percent": 3.9}, "scattering_potential_for_electrons_eV_ang3": 52.0}, "LAK, a meta-GGA made for gaps and bonding": {"k_mesh": "6×6×6, shifted off Γ", "spin": "It was run without spin.", "outcome": "Each dopant gives 1 free electron to the host's conduction band, or 2.0×10²¹ cm⁻³.", "undoped_gap_eV": 0.349, "gap_change_eV": 0.01, "conduction_edge": {"shift_eV": -0.054, "weight_kept_percent": 94, "on_the_dopant_percent": 1.4}, "valence_edge": {"shift_eV": -0.064, "weight_kept_percent": 93, "on_the_dopant_percent": 2.8}, "free_electrons": {"with_the_dopant": {"fermi_level_above_the_conduction_edge_eV": 1.961, "fermi_level_above_the_valence_edge_eV": 2.32, "absorption_edge's_rise_eV": 2.231, "optical_mass_in_electron_masses": 0.561, "unscreened_plasma_energy_eV": 2.22}, "undoped_in_a_uniform_background": {"gap_change_eV": -0.041, "fermi_level_above_the_conduction_edge_eV": 2.031, "absorption_edge's_rise_eV": 2.249, "optical_mass_in_electron_masses": 0.556, "unscreened_plasma_energy_eV": 2.23}, "undoped_with_rigid_bands": {"fermi_level_above_the_conduction_edge_eV": 2.016, "absorption_edge's_rise_eV": 2.275, "optical_mass_in_electron_masses": 0.556, "optical_mass_by_axis": {"across c": 0.568, "along c": 0.532}, "unscreened_plasma_energy_eV": 2.23, "states_at_the_fermi_level_per_eV_cm3": 2.9e+21}}, "band_at_the_fermi_surface": {"slope_over_the_undoped_band's": 0.99, "with_only_the_seven_nearest_put_down_to_the_array": 0.97, "with_the_array's_own_slowing": 0.94, "weight_kept_percent": 88, "on_the_dopant_percent": 1.5, "mostly_in_its_shell": "p", "on_the_replaced_atom_when_undoped_percent": 3.7}, "scattering_potential_for_electrons_eV_ang3": 42.0}, "agreement": "The methods agree on the number of free carriers. At the undoped lattice the gap narrows in HSE06 and TASK, and widens in LAK. Against the rigid bands', the optical mass changes by no more than 8% in HSE06, r²SCAN, TASK and LAK."}, "run_times": ["PBEsol relaxation of a doped cell in VASP, 6 runs (72 atoms): 241 to 714 s each on 8 vCPUs (AMD EPYC).", "r²SCAN relaxation of a doped cell in VASP, 2 runs (72 atoms): 1,900 to 3,330 s each on 32 vCPUs (AMD EPYC).", "r²SCAN relaxation of a doped cell in VASP (32 atoms): 1,004 s on 16 vCPUs (AMD EPYC).", "r²SCAN bands of the doped cell in VASP (32 atoms): 802 s on 16 vCPUs (AMD EPYC).", "r²SCAN stress of the doped cell in VASP (32 atoms): 2,148 s on 16 vCPUs (AMD EPYC).", "r²SCAN stress of the undoped cell in VASP (32 atoms): 768 s on 16 vCPUs (AMD EPYC).", "r²SCAN bands of the undoped cell in VASP (32 atoms): 674 s on 16 vCPUs (AMD EPYC).", "r²SCAN bands of the undoped cell with carriers in a uniform background in VASP (32 atoms): 602 s on 16 vCPUs (AMD EPYC).", "TASK bands of the doped cell in VASP (32 atoms): 797 s on 16 vCPUs (AMD EPYC).", "TASK bands of the undoped cell in VASP (32 atoms): 733 s on 16 vCPUs (Intel Xeon).", "TASK bands of the undoped cell with carriers in a uniform background in VASP (32 atoms): 827 s on 16 vCPUs (Intel Xeon).", "LAK bands of the doped cell in VASP (32 atoms): 894 s on 16 vCPUs (AMD EPYC).", "LAK bands of the undoped cell in VASP (32 atoms): 592 s on 16 vCPUs (AMD EPYC).", "LAK bands of the undoped cell with carriers in a uniform background in VASP (32 atoms): 503 s on 16 vCPUs (AMD EPYC).", "HSE06 bands of the doped cell in VASP (32 atoms): 5,597 s on 32 vCPUs (AMD EPYC).", "HSE06 bands of the undoped cell in VASP (32 atoms): 4,806 s on 32 vCPUs (AMD EPYC).", "HSE06 bands of the undoped cell with carriers in a uniform background in VASP (32 atoms): 5,052 s on 32 vCPUs (AMD EPYC)."]}